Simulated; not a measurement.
{"formula": "Mn2AtBr3", "space_group": "P-3m1", "property": "relaxed structure and formation energy", "method": {"name": "r²SCAN+U+rVV10 (U = 1.7 eV on Mn)", "program": "our DFT code", "known_error": "On oxides and halides with a U in our tests, it missed measured formation enthalpies by 0.03 eV per atom and volumes by 2% on average."}, "notes": ["DFT took every step of the relaxation. No distortion of lower symmetry was looked for, except any that an order of spins or orbitals brings, so the crystal may be unstable against one.", "The values with spin–orbit coupling rest on a further run, with no atom moved and the spins started along c. All the others leave it out. In our tests on six compounds, our DFT code and VASP differed by 0.01 eV per atom on average in the coupling's effect on the formation energy.", "The hull is built from a list of measured and predicted phases of these elements, in the same method. Most of those were relaxed by a learned potential and then loosely by DFT, which in a few left the potential's cell as it was.", "The energies of the metals with a U, and of O₂, F₂ and Cl₂, each have a shift that is fitted to measured formation enthalpies.", "A label such as Mn1 counts that element's sites, in the structure's order.", "Our list of phases has no other structure of this formula, so none was compared.", "Nearly all the compounds of At from which the hull is built are copies of like elements' compounds, so a missing competing phase is likelier than usual.", "Spin–orbit coupling, left out unless a result names it, is strong in At. In our r²SCAN tests it raised four astatides' formation energies by 0.2 eV per At atom, lowered KAtF₄'s by as much, and narrowed the astatides' gaps by up to 0.9 eV.", "Astatine has no stable isotope, so this crystal is radioactive.", "Its gap is called direct or indirect in the zone of the magnetic cell, which is twice as large as the crystal's primitive cell and folds its bands.", "In our tests on five chlorides and bromides, the gap in r²SCAN with a U was up to 1.5 eV too narrow.", "With spin–orbit coupling a gap in r²SCAN+U+rVV10 is usually too narrow, so it needn't be nearer the real one than the gap without.", "r²SCAN+U+rVV10 can choose the wrong magnetic order, or give one to a crystal that really has none."], "caution": "Some of these results are doubtful; see the notes after them.", "values": {"formation_energy_eV_per_atom": -1.083, "energy_above_hull_meV_per_atom": 0, "band_gap_eV": 2.82, "gap_is_direct": true, "least_direct_gap_eV": 2.82, "density_g_per_cm3": 5.2, "volume_Å3_per_atom": 29.8, "magnetic_order": "antiferromagnetic", "kind_of_order_is_decided_in_this_method": true, "net_moment_μB_per_formula_unit": 0.0, "formation_energy_with_spin_orbit_eV_per_atom": -1.045, "band_gap_with_spin_orbit_eV": 2.25, "dimensions_of_bonding": 2, "is_polar": false, "nearest_neighbours_Å": {"Mn–Br": 2.72, "Mn–At": 2.96}, "neighbours": {"Mn1": "6 Br at 2.72 Å [MnBr₆ octahedron, angles 87 to 93°]", "Mn2": "4 Br at 2.72 Å and 2 At at 2.96 Å [MnBr₄At₂ octahedron, angles 87 to 93°]", "At": "3 Mn at 2.96 Å", "Br": "3 Mn at 2.72 Å"}, "shortest_distances_of_other_pairs_Å": {"Mn–Mn": 3.95}, "lowest_mixture_of_other_formulas": [{"formula": "MnBr2", "space_group": "P-3m1", "share_of_atoms": 0.75, "formation_energy_eV_per_atom": -1.259, "structure_is_from": "the Materials Project"}, {"formula": "At", "share_of_atoms": 0.167}, {"formula": "Mn", "share_of_atoms": 0.083}], "energy_above_that_mixture_meV_per_atom": -139}, "structure": {"cell": {"a": 7.909, "c": 6.603}, "sites": [["Mn", "1a", 0, 0, 0], ["Mn", "3e", 0.5, 0, 0], ["At", "2d", "1/3", "2/3", 0.2845], ["Br", "6i", 0.1664, 0.8336, 0.7766]], "relaxed_in": "r²SCAN+U+rVV10 (U = 1.7 eV on Mn)", "before_relaxation": {"source": "a guess, made by putting other elements into another crystal's structure, with its cell estimated from like compounds, by learned potentials and a fit to DFT's volumes", "space_group": "P-3m1", "cell": {"a": 7.781, "c": 7.193}, "sites": [["Mn", "1a", 0, 0, 0], ["Mn", "3e", 0.5, 0, 0], ["At", "2d", "1/3", "2/3", 0.245], ["Br", "6i", 0.167, 0.833, 0.7965]]}}, "notes_on_the_results": {"notes": ["Through its 6 Br, Mn1 shares edges with 6 Mn. Through its 4 Br, Mn2 shares edges with 2 Mn, and corners with 4 Mn (Mn–Br–Mn 93°). That count leaves out At.", "The strongest bonds, judged by their lengths, form layers, and the shortest contact between those is At–Br at 3.97 Å.", "The formation energy is relative to Mn's fitted energy, solid At₂ (a calculated form, as the solid has never been made) and solid Br₂.", "The lowest calculated mixture of competing phases rests on the fitted energy of Mn, with which that metal's compounds are usually off by 0.1 eV for each of its atoms, and seldom by over 0.3. Alloys and other metal-rich compounds of Mn are left out in r²SCAN+U+rVV10, and one of them might lower the mixture.", "Occupations of the d shells' natural orbitals, out of 1 for each spin, with U = 1.7 eV on Mn: Mn1, majority 1.00 × 5 and minority 0.10 × 2, 0.02 × 3; Mn2, majority 1.00 × 5 and minority 0.12, 0.10, 0.02 × 3.", "Its band edges weren't searched for again with spin–orbit coupling, so its gap with that may be too wide."]}, "run_times": {"relaxation_and_ground_state": ["Our DFT code, r²SCAN+U+rVV10 single point, 6 runs (12 atoms, spin-polarised): from 44 s (36 k-points, light settings) to 96 s (36 k-points) on 4 vCPUs (Intel Xeon), summing to 5.8 min.", "Our DFT code, r²SCAN+U+rVV10 single point, 10 runs (spin-polarised, light settings): from 18 s (12 atoms, 5×5×5 k-mesh) to 42 s (24 atoms, 24 k-points) on 16 vCPUs (Intel Xeon), summing to 4.8 min.", "Our DFT code, r²SCAN+U+rVV10 relaxation, 5 runs (spin-polarised): from 32 s (12 atoms, 36 k-points, 2 steps) to 7.0 min (12 atoms, 36 k-points, 19 steps) on 16 vCPUs (Intel Xeon), summing to 12 min.", "Our DFT code, r²SCAN+U+rVV10 single point with band energies, 3 runs (24 atoms, spin-polarised): from 45 s (9 k-points, bands at 6 k-points) to 82 s (75 k-points, bands at 29 k-points) on 16 vCPUs (Intel Xeon), summing to 3.0 min.", "Our DFT code, r²SCAN+U+rVV10+SOC single point with band energies (24 atoms, 9 k-points, bands at 6 k-points): 6.0 min on 16 vCPUs (Intel Xeon).", "Together these used 7.3 vCPU-hours."]}}